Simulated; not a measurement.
{"property": "energy of a planar fault", "host": "CdTe", "host_structure": "zinc-blende", "fault": "coherent twin boundary on (1 1 1)", "condition": "+2% of biaxial strain", "series": ["The coherent twin boundary on (1 1 1) in zinc-blende CdTe, by biaxial strain"], "definition": "The energy is the excess over the perfect crystal, for each unit of the fault's area. The twin is a rotated one, which keeps the crystal's polarity. The strain lies in the fault's plane, and the crystal is free along the normal.", "method": "r²SCAN, with plane waves and PAW, in a periodic cell of 36 atoms with no vacuum, and two boundaries in its 67 Å. The stacking defines the structure, so none was searched for. The atoms and the cell relaxed along the normal, keeping the threefold symmetry. The plane waves faded out smoothly about a cutoff of 390 eV, with Gaussian smearing of 0.01 eV, and energies are taken to zero width. It was relaxed on 6×6×1 k-points, and its energy is on 10×10×1. The DFT code's search for lower electronic states ran on each final structure, and included magnetic ones. HSE06, PBEsol and LDA repeated it as single points on r²SCAN's structures, at 300, 300 and 300 eV. The structures were scaled by 0.990 for PBEsol and 0.977 for LDA, which brings the pure host to that functional's own volume. HSE06 took the coarser mesh, and its energies add r²SCAN's change from that to the finer one. TASK gave band edges alone. There is no spin–orbit coupling, and no vibration or temperature. Neighbours are listed out to 3.46 Å, or to 1.22 times the nearest one's distance if that is more.", "known_errors": "Against measured intrinsic, I2 and single Shockley faults in 20 semiconductors, the median error was 10% (6 mJ/m²) in r²SCAN, 11% in HSE06, 18% in PBEsol and 29% in LDA. r²SCAN missed by a factor of 1.7 to 4.6 in ZnO, where it was low, and in GaN, InN, BeO, ZnS and ZnSe, where it was high. Other stackings' energies weren't checked. Cells half as long again moved 14 faults' energies by 1.2 mJ/m² (0.5%) on average, and at most by 9 (2.5%). The effect of strain or of carriers hasn't been checked against measurements.", "fault_energy_mJ_per_m2": {"r2SCAN": 5.7, "HSE06": 5.4, "PBEsol": 7.1, "LDA": 9.0}, "agreement": "The methods agree on the sign. They span 3.6, or 53% of their mean size.", "band_edges": {"about": "These are one-electron levels of the repeated cell, with no exciton. Each shift is from the perfect crystal's edge, aligned by the atoms' potentials midway between faults, and a narrowing over the gap means that the bands overlap. r²SCAN looked for the edges at the crystal's valleys and along lines of the plane's zone, and the other functionals took its best k-points, which are in the cell's first two reciprocal vectors. A share is a level's within 4 Å of a fault's middle, where 22% of the atoms lie. A level that the fault binds weakly or repels depends on the faults' spacing, and on the field that their steps of potential leave between them. A shift away from the gap comes from the repetition, and a lone fault has none. Against 12 measured falls of an exciton's energy at stacking faults, HSE06's narrowing had a median error of 23% (0.03 eV). It was within 15% for six of seven faults in 4H-SiC and 78% too large for the (4,1) fault, and 31 to 52% too small in GaN, ZnO and GaAs. Other boundaries' levels weren't checked. Cells half as long again moved five narrowings by 0.02 eV (14%) on average, and more than doubled 3C-SiC's, which is polar.", "HSE06": {"perfect_gap_eV": 1.32, "narrowing_eV": -0.011, "last_filled_level": {"shift_eV": -0.005, "share_near_a_fault": 0.22, "k_in_the_plane": [0.0, 0.0]}, "first_empty_level": {"shift_eV": 0.006, "share_near_a_fault": 0.2, "k_in_the_plane": [0.0, 0.0]}}, "r2SCAN": {"perfect_gap_eV": 0.99, "narrowing_eV": -0.011, "last_filled_level": {"shift_eV": -0.005, "share_near_a_fault": 0.22, "k_in_the_plane": [0.0, 0.0]}, "first_empty_level": {"shift_eV": 0.007, "share_near_a_fault": 0.2, "k_in_the_plane": [0.0, 0.0]}}, "TASK": {"perfect_gap_eV": 1.793, "narrowing_eV": -0.012, "last_filled_level": {"shift_eV": -0.004, "share_near_a_fault": 0.22, "k_in_the_plane": [0.0, 0.0]}, "first_empty_level": {"shift_eV": 0.008, "share_near_a_fault": 0.2, "k_in_the_plane": [0.0, 0.0]}}, "agreement_on_the_narrowing": "The methods agree on the sign. They span 0.001, or 9% of their mean size."}, "rise_in_an_electron's_potential_energy_across_the_fault_towards_the_cation_face_eV": {"r2SCAN": 0.016, "HSE06": 0.017, "PBEsol": 0.014, "LDA": 0.01}, "at_the_fault_r2SCAN": {"energy_for_each_cell_of_the_plane_meV": 6.9, "area_of_that_cell_ang2": 19.37, "on_the_coarser_mesh_mJ_per_m2": 5.6, "expansion_along_the_normal_ang": 0.013, "layers_by_cubic_or_hexagonal_stacking": "cccchcccccccchcccc", "nearest_inequivalent_atoms": [{"element": "Cd", "height_ang": -5.16, "stacking": "cubic", "neighbours_ang": "1 Te at 2.846, 3 Te at 2.869", "bader_charge_e": 0.63}, {"element": "Te", "height_ang": -2.31, "stacking": "cubic", "neighbours_ang": "1 Cd at 2.846, 3 Cd at 2.871", "bader_charge_e": -0.63}, {"element": "Cd", "height_ang": -1.43, "stacking": "hexagonal", "neighbours_ang": "1 Te at 2.851, 3 Te at 2.871", "bader_charge_e": 0.63}, {"element": "Te", "height_ang": 1.43, "stacking": "hexagonal", "neighbours_ang": "1 Cd at 2.851, 3 Cd at 2.869", "bader_charge_e": -0.63}, {"element": "Cd", "height_ang": 2.31, "stacking": "cubic", "neighbours_ang": "1 Te at 2.845, 3 Te at 2.869", "bader_charge_e": 0.63}, {"element": "Te", "height_ang": 5.15, "stacking": "cubic", "neighbours_ang": "1 Cd at 2.845, 3 Cd at 2.869", "bader_charge_e": -0.63}]}, "perfect_crystal_r2SCAN": {"space_group": "F-43m (216)", "unstrained_cell_to_which_the_indices_refer": {"a_ang": 6.558, "b_ang": 6.558, "c_ang": 6.558, "alpha": 90.0, "beta": 90.0, "gamma": 90.0}, "bulk_modulus_at_fixed_shape_and_sites_GPa": 40, "unstrained_gap_eV": 1.17, "stress_xx_yy_zz_GPa_tension_positive": [1.4, 1.4, 0.0], "atoms": [{"element": "Te", "neighbours_ang": "1 Cd at 2.846, 3 Cd at 2.869", "bader_charge_e": -0.63}, {"element": "Cd", "neighbours_ang": "1 Te at 2.846, 3 Te at 2.869", "bader_charge_e": 0.63}]}, "structure_r2SCAN": {"space_group": "P6_3mc (186)", "cell_ang": [[4.73, 0.0, 0.0], [2.365, 4.096, 0.0], [0.0, 0.0, 67.096]], "atoms_ang": ["Cd 0.000 0.000 -0.014", "Te 0.000 0.000 2.832", "Cd 4.730 2.731 3.712", "Te 4.730 2.731 6.558", "Cd 2.365 1.365 7.439", "Te 2.365 1.365 10.284", "Cd 0.000 0.000 11.165", "Te 0.000 0.000 14.010", "Cd 4.730 2.731 14.897", "Te 4.730 2.731 17.748", "Cd 0.000 0.000 18.630", "Te 0.000 0.000 21.475", "Cd 2.365 1.365 22.356", "Te 2.365 1.365 25.201", "Cd 4.730 2.731 26.082", "Te 4.730 2.731 28.928", "Cd 0.000 0.000 29.808", "Te 0.000 0.000 32.654", "Cd 2.365 1.365 33.534", "Te 2.365 1.365 36.380", "Cd 4.730 2.731 37.260", "Te 4.730 2.731 40.106", "Cd 0.000 0.000 40.986", "Te 0.000 0.000 43.832", "Cd 2.365 1.365 44.712", "Te 2.365 1.365 47.558", "Cd 4.730 2.731 48.445", "Te 4.730 2.731 51.296", "Cd 2.365 1.365 52.177", "Te 2.365 1.365 55.023", "Cd 0.000 0.000 55.903", "Te 0.000 0.000 58.749", "Cd 4.730 2.731 59.630", "Te 4.730 2.731 62.475", "Cd 2.365 1.365 63.356", "Te 2.365 1.365 66.201"]}, "run_times": ["r²SCAN relaxation of the perfect crystal, in the DFT code (2 atoms): 9 s on 8 vCPUs (AMD EPYC).", "r²SCAN relaxation of a fault, with single points of it and of the perfect crystal, in the DFT code (36 atoms): 531 s on 16 vCPUs (Intel Xeon).", "HSE06 single points on r²SCAN's structures, in the DFT code (36 atoms): 1,108 s on 16 vCPUs (AMD EPYC 9755).", "PBEsol search for the perfect crystal's volume, in the DFT code (2 atoms): 4 s on 8 vCPUs (AMD EPYC).", "PBEsol single points on r²SCAN's structures, in the DFT code (36 atoms): 294 s on 16 vCPUs (Intel Xeon Platinum 8259CL).", "LDA search for the perfect crystal's volume, in the DFT code (2 atoms): 3 s on 8 vCPUs (AMD EPYC).", "LDA single points on r²SCAN's structures, in the DFT code (36 atoms): 201 s on 16 vCPUs (Intel Xeon).", "TASK single points on r²SCAN's structures, in the DFT code (36 atoms): 286 s on 16 vCPUs (Intel Xeon)."]}